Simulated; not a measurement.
{"formula": "MgZn3Se4", "space_group": "I-42m", "property": "point defect", "of": {"defect": "Se vacancy"}, "method": {"name": "HSE06 supercell at one k-point, with the atoms held where r²SCAN left them after a search in PBEsol, and corrected for its size", "program": "VASP 6.6.1, with our DFT code for the band gap and the permittivities, and pydefect 0.10.1 for the correction", "known_error": "Seven anion vacancies' levels were 0.5 eV from measured ones on average."}, "notes": ["The remaining notes are on the crystal's structure and ground state.", "The gap in r²SCAN is typically 20 to 30% too narrow, by our tests."], "caution": "Some of these results are doubtful; see the notes after them.", "structure": {"cell": {"a": 5.739, "c": 11.464}, "sites": [["Mg", "2a", 0, 0, 0], ["Zn", "2b", 0, 0, 0.5], ["Zn", "4d", 0, 0.5, 0.25], ["Se", "8i", 0.2422, 0.2422, 0.3718]], "relaxed_in": "r²SCAN", "starting_structure": "a calculated one from the Alexandria database"}, "values": {"host_band_gap_eV": 2.68, "stable_charges": [2, 0], "transition_levels": [{"charges": "+2/0", "above_valence_band_eV": 1.63, "below_conduction_band_eV": 1.05}]}, "ground_state": {"method": "r²SCAN", "program": "our DFT code", "energy_above_hull_meV_per_atom": 11, "magnetic_order": "none"}, "notes_on_the_results": {"notes": ["Charges from +2 to −2 were calculated, in a supercell of 48 atoms whose images lie 10.7 Å apart. There, at one mean-value k-point, away from Γ, VASP relaxed 13 defect structures with PBEsol, and then, with r²SCAN, the best at each charge that the defect held. A relaxation stops, often at its first step in the second functional, once it is predicted to gain under 4 meV more in the first or 8 meV in the second, and that gain is counted. One that runs out of steps may have up to 50 meV left. The size correction (after Kumagai and Oba) uses a static permittivity of 8.7.", "VASP then ran HSE06 on five of the defect's structures and on the perfect cell, with the atoms held. Those are the states that were stable in r²SCAN or might become so, and the hybrid hasn't tested any other charge. The valence-band top is the perfect cell's highest level, moved by r²SCAN's step from its k-point to the true top, and the gap of 2.7 eV is HSE06's by our DFT code.", "As the Fermi level rises through the gap, the defect's charge goes from +2 to 0. (+2/0) lies 1.63 eV above the valence-band top and 1.05 eV below the conduction-band bottom. It takes more than one electron at once (negative U), and there the charge +1 lies 0.27 eV higher. No negative state was found to be stable in the gap (though the crossing (0/−1) lies only 0.03 eV inside the conduction band).", "Counting from the valence-band top, the study from r²SCAN's energies, in the same gap, has (+2/0) at 1.57 eV; (0/−1) at 2.55 eV.", "At a charge of +2, its 3 nearest Zn (at first 2.46 Å away) move about 0.6 Å outwards, and its nearest Mg (at first 2.56 Å away) moves about 0.55 Å outwards. At a charge of 0, its 3 nearest Zn (at first 2.46 Å away) move by up to 0.1 Å outwards and 0.7 Å inwards, and its nearest Mg (at first 2.56 Å away) moves about 0.5 Å inwards.", "HSE06 often makes so wide a gap too narrow, by a few tenths of an eV or, in the widest, by over 2 eV, so levels may lie further from one edge or both than is given, and one just inside the true gap may be missed."]}, "run_times": {"this_property": ["Our DFT code, r²SCAN single point (8 atoms, 75 k-points): 8 s on 4 vCPUs (Intel Xeon 6975P-C).", "Our DFT code, HSE06 single point with band energies (8 atoms, 75 k-points, bands at 1 k-point): 45 s on 16 vCPUs (Intel Xeon).", "Our DFT code, r²SCAN single point with band energies (8 atoms, 5×5×5 k-mesh, bands at 4 k-points): 6 s on 4 vCPUs (Intel Xeon 6975P-C).", "Our DFT code, r²SCAN DFPT Γ-point phonons, permittivity and Born charges with their ground state (8 atoms, 75 k-points, further k-points of its own for the field's response): 2.3 min on 4 vCPUs (Intel Xeon Platinum 8488C).", "pydefect, finite-size charge corrections, 18 runs: 2 to 3 s each on 4 vCPUs, summing to 38 s.", "Its runs, timed or not, include those on the perfect crystal, and the semilocal search for the defect's structures."]}}